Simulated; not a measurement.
{"formula": "NiRhIr2", "space_group": "I-4m2", "property": "optical response and colour of a metal", "method": {"name": "r²SCAN", "program": "dft", "known_error": "In our tests on 21 metals, its reflectance near 633 nm missed the measured one by 4 percentage points in the median, but by 19 to 28 in copper, TiN and AuAl₂, and in an earlier test by 38 in VN."}, "notes": ["The spectrum is that of independent particles, without local fields or spin–orbit coupling. The free electrons' damping isn't calculated, but taken as 0.1 eV. The transitions between bands are smeared by 0.1 eV, and their lifetimes, which would smooth peaks and dips, are left out.", "A reflectance is a flat surface's at normal incidence, and the colour is that of its mirror reflection in daylight. They and ε are means over polarisations. The film is free-standing and has that mean ε, and the sunlight is AM1.5G. The sphere is far smaller than the wavelength, and a value for a range is a mean over photon energy.", "These are the figures of the magnetic order that is given, and can change much with that order. The plasma energy and colour can be far off if the moments are false.", "The lowest plasmon is taken as the first energy at which ε₁ rises through zero with an ε₂ under 2, or under 5 if that zero is sharp.", "The remaining notes are on the crystal's structure and ground state.", "r²SCAN can give a metal moments that are too large, or that the real one lacks, and can choose the wrong order."], "caution": "The crystal's structure or ground state is in some doubt; see the notes after the results.", "structure": {"cell": {"a": 3.753, "c": 7.534}, "sites": [["Ni", "2a", 0, 0, 0], ["Rh", "2c", 0, 0.5, 0.25], ["Ir", "2b", 0, 0, 0.5], ["Ir", "2d", 0, 0.5, 0.75]], "relaxed_in": "r²SCAN", "starting_structure": "a calculated one from the Alexandria database"}, "values": {"unscreened_plasma_energy_of_free_electrons_eV": 6.18, "least_unscreened_plasma_energy_over_polarisations_eV": 4.41, "polarisation_of_plasmon_and_onset": "across c", "lowest_plasmon_eV": null, "interband_onset_eV": null, "reflectance_percent": {"450 nm": 75, "550 nm": 76, "633 nm": 76, "650 nm": 77}, "permittivity_at_633_nm": {"ε1": -25, "ε2": 43}, "interband_ε2": {"0.5 eV": 127, "0.75 eV": 95, "1 eV": 84, "1.25 eV": 75, "1.5 eV": 63, "2 eV": 41, "3 eV": 17, "5 eV": 5.4}, "plasmonic_quality_−ε1/ε2_at_633_nm": 0.59, "colour_CIELAB": {"L*": 90, "a*": -1, "b*": 1, "C*": 1}, "sunlight_absorbed_by_an_opaque_piece_percent": 23, "daylight_through_a_10_nm_film_percent": 8, "width_of_hyperbolic_range_eV": 0.0, "absorption_of_a_small_sphere_in_water_um2_per_um3": {"400 to 700 nm": 6.9, "700 to 1350 nm": 1.8}, "mean_interband_ε2_from_800_to_2500_nm": 85}, "ground_state": {"method": "r²SCAN", "program": "dft", "energy_above_hull_meV_per_atom": 17, "magnetic_order": "ferromagnetic", "kind_of_order_is_decided_in_this_method": false}, "notes_on_the_results": {"notes": ["The free electrons' plasma energy is 6.18 eV (6.9 across c and 4.4 along c). The plasmon is given for light polarised across c, where the crystal conducts best. That polarisation's ε₁ first rises through zero at 8.73 eV, but with an ε₂ of 2.5 that is too damped to count as a plasmon. With such a loss a zero counts only if its width is under a fifth of its energy, and this one's width is 3.10 eV. That polarisation has no plasmon up to 24 eV.", "For light polarised across c, the ε₂ of the transitions between bands is already over 1 at 0.3 eV, the lowest energy that is looked at, so no onset is given.", "The absorption of a small sphere of it in water has no strong, clear peak between 0.5 and 5 eV, but rises to 70 μm² per μm³ by 5 eV. The sphere's plasmon needs ε₁ near −3.5 and a small ε₂.", "From 0.81 eV to 1.27 eV, ε₁ is negative for one polarisation and positive for another. But to count as hyperbolic it has to be larger in size than ε₂ in both, and no such range is 0.05 eV wide. Within that stretch it comes nearest at 1.00 eV, where ε is −42 + 88i across c and 21 + 87i along c.", "The remaining notes are on the crystal's structure and ground state.", "The magnetic order is undecided, since the lowest states are too close to rank with confidence."]}, "run_times": {"this_property": ["r²SCAN single point with independent-particle optics (4 atoms, 4,800 k-points, 74 bands, k·p interpolation between the k-points, spin-polarised): 4.0 min on 4 vCPUs (AMD EPYC)."]}}